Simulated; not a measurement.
{"formula": "PbFe2PaO8", "space_group": "I-4m2", "property": "electric field gradients and quadrupole couplings", "method": {"name": "r²SCAN+U (U = 2.5 eV on Fe)", "program": "dft", "known_error": "In our tests on 74 crystals, none a known magnet or with a U, 83 quadrupole couplings lay typically 10% from the measured ones, but small ones can be far off, and in four salts with nearly degenerate d orbitals Fe's Mössbauer splittings were mostly 1.6 to 3 times too large."}, "notes": ["The gradients are for atoms at rest. Vzz is the tensor's principal value of largest size. A coupling is the size of eQVzz/h, for the isotope's tabulated quadrupole moment Q (Stone, IAEA, INDC(NDS)-0833, 2021). A site's number counts its element's sites in the structure's order.", "Spin–orbit coupling is left out, which can move the gradients at and beside Pb and Pa. In our tests it moved some heavy elements' by next to nothing, and Bi's in Bi₂Se₃ by over half.", "We haven't compared a gradient at Pb with measurement, so the known error doesn't cover it.", "The gradients are those of the magnetic state, whose order, uneven filling of the orbitals or slight distortion can give a site a gradient or an asymmetry that the structure's symmetry forbids. Where it makes a site's atoms differ, the largest is given. An NQR line leaves out the hyperfine field of that order, which would split it.", "The remaining notes are on the crystal's structure and ground state.", "Few compounds of Pa have been made, so a missing competing phase is likelier than usual.", "r²SCAN+U can choose the wrong magnetic order, or give one to a crystal that really has none."], "caution": "Some of these results are doubtful; see the notes after them.", "structure": {"cell": {"a": 6.847, "c": 6.768}, "sites": [["Pb", "2a", 0, 0, 0], ["Fe", "2b", 0, 0, 0.5], ["Fe", "2c", 0, 0.5, 0.25], ["Pa", "2d", 0, 0.5, 0.75], ["O", "8i", 0.1908, 0, 0.3109], ["O", "8i", 0.3128, 0, 0.9446]], "relaxed_in": "r²SCAN+U (U = 2.5 eV on Fe)", "starting_structure": "a calculated one from the Alexandria database"}, "values": {"sites": {"Pb": {"Vzz_1e21_V_per_m2": 30.1, "asymmetry": 0.0}, "Fe1": {"Vzz_1e21_V_per_m2": -7.5, "asymmetry": 0.0}, "Fe2": {"Vzz_1e21_V_per_m2": -6.5, "asymmetry": 0.0}, "Pa": {"Vzz_1e21_V_per_m2": null}, "O1": {"Vzz_1e21_V_per_m2": 4.04, "asymmetry": 0.8, "Vzz_axis": "at 13° to its shortest bond (to Fe)", "isotope": "17O", "quadrupole_coupling_size_MHz": 2.5, "highest_NQR_line_MHz": 0.684}, "O2": {"Vzz_1e21_V_per_m2": 9.92, "asymmetry": 0.39, "Vzz_axis": "at 30° to its shortest bond (to Fe)", "isotope": "17O", "quadrupole_coupling_size_MHz": 6.14, "highest_NQR_line_MHz": 1.79}}}, "ground_state": {"method": "r²SCAN+U", "program": "dft", "energy_above_hull_meV_per_atom": 181, "magnetic_order": "ferrimagnetic"}, "notes_on_the_results": {"notes": ["In 10²¹ V/m², Vzz comes out as +16.1 (asymmetry 0.00) at Pa. That isn't given as a value, since the f shell may be partly filled, and this calculation can't be relied on for which of its orbitals are filled.", "By Löwdin's projections, O1's p orbital along the axis of Vzz holds 1.56 electrons, and the two across it 1.68 each on average; O2's p orbital along the axis of Vzz holds 1.49 electrons, and the two across it 1.74 each on average. These counts move charge from anions to cations, so they compare only between sites with like neighbours, and to about 0.03 electron. In our tests such counts followed large changes of a gradient, but not always those of about 10%.", "At Pb, Fe1 and Fe2, a coarser mesh of k-points may change the gradient by up to a quarter, or by 0.04 × 10²¹ V/m² where it is small.", "The remaining notes are on the crystal's structure and ground state.", "Its opposed Fe moments are equal, as in an antiferromagnet, and it counts as ferrimagnetic only because no symmetry relates their sites.", "The electrons with a U may settle in several states, and this is the lowest that a search found in this cell.", "The ground state's Fermi level lies about 0.5 eV below a gap of about 0.4 eV, with 1 hole between them for every 12 atoms.", "The crystal comes out as a metal with its U, which suits insulators: a U favours moments, and an order of charges or orbitals that would open a gap can be missed."]}, "run_times": {"this_property": ["r²SCAN+U single point with electric field gradients, 2 runs (12 atoms, spin-polarised): 26 s (500 k-points) and 45 s (11×11×11 k-mesh) on 16 vCPUs (Intel Xeon).", "r²SCAN+U single point (12 atoms, 500 k-points, spin-polarised): 41 s on 16 vCPUs (Intel Xeon).", "Together these used 30 vCPU-minutes."]}}